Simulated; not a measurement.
{"material": "amorphous SiO₂/largely crystalline HfO₂ with an oxide layer of 75% Lu and 25% Nb", "family": "dipole layers between amorphous silica and largely crystalline hafnia", "design": {"dopant": "Lu", "codopant": "Nb", "share": 25}, "added_cations_1e14_per_cm2": {"Lu": 5.44, "Nb": 1.81}, "method": "Learned potentials made this structure. NEP89 quenched the two films, and PET-MAD relaxed them, and then, with every mass set to 25 u, melted the middle of the stack at 5000 K, held it at 3200 K for 4.5 ps, cooled it to 1400 K in 9 ps and then to 100 K, and relaxed it. r²SCAN at 500 eV (PAW, Γ point, dipole correction) then relaxed it for up to 12 steps, towards 0.12 eV/Å. Atoms tagged 0 stayed where the potentials put them, and those tagged 2 moved as one body. The undoped stacks' and crystalline oxides' values were calculated beforehand in the DFT code, with the same PAW files. A threshold shift is the vacuum step of a blank, which is the same stack with a layer of HfO₂, less this stack's.", "check_against_measurements": "This method missed its check: for six elements, differences between mean shifts were 0.32 V off, where 0.25 was allowed and predicting no change gives 0.44. That supports a large change's direction, and not its size. The other quantities are unchecked. No measured shift was compared for Lu. No measured shift was compared for Nb.", "limits": "There is no silicon channel, gate metal or fixed charge, and the layer was put at the interface by hand. The potentials have no explicit long-range electrostatics. PET-MAD's energies favour large dipoles more than r²SCAN's do, so it probably exaggerates differences between layers. The slab's free faces can set its gap. The melt's height is fixed by an assumed volume for each oxide, which the added thickness mostly repeats.", "note": "This is one small glass. Its step scatters from glass to glass by 0.6 to 1.2 V, depending on the layer, so only the mean of many is a prediction. A state's shares are as the DFT code divides it among the atoms, and another division would give other shares.", "zero_of_the_shifts": "The blank only adds HfO₂ to HfO₂, which should shift nothing, yet its vacuum step lies 0.26 ± 0.05 V from that of the stack with no layer, for an unknown cause. So the zero of these shifts is unsure by about that much, and those from the blank were mostly more negative than the measured ones. This layer's mean shift is negative from the blank and positive from the stack with no layer, so the calculation doesn't show which way it moves a threshold.", "threshold_shift_of_all_cells_V": {"mean": -0.088, "standard_error": 0.078, "cells": 126, "mean_from_the_stack_with_no_layer": 0.186}, "r2SCAN": {"vacuum_step_hafnia_less_silica_eV": -1.234, "slab_gap_eV": 3.633, "highest_filled_state_shares": {"Si": 0.0, "O": 0.95, "Hf": 0.04, "Lu": 0.01, "Nb": 0.0}, "lowest_empty_state_shares": {"Si": 0.01, "O": 0.35, "Hf": 0.09, "Lu": 0.0, "Nb": 0.55}, "threshold_shift_V": -0.561, "largest_force_left_eV_per_angstrom": 0.109, "dopants": {"Lu": {"effective_coordination_number": 4.94, "oxygen_bond_angstrom": 2.191, "share_of_its_oxygens_on_Si": 0.52, "share_of_its_oxygens_on_Hf": 0.39}, "Nb": {"effective_coordination_number": 4.89, "oxygen_bond_angstrom": 1.909, "share_of_its_oxygens_on_Si": 0.3, "share_of_its_oxygens_on_Hf": 0.5}}, "Si_O_Si_bridges": 40, "oxygens_on_one_Si": 16, "O_O_bonds": 0}, "structure_from_the_learned_potentials": {"cell_angstrom": [10.5, 10.5, 29.0], "elements": "Si O O Si O O Si O O O O O O O O O O O Si Si O Si O O O O Si Si O O Si O O Si Si O Si O Si Si O O O O Si Si O O O O O O O Si Si O O O Si Si Si O O Si O O O Si O O O Si O O O O Hf O O O O Hf O O O O Hf O O O O O O Hf O Hf O O Hf O O O O Hf Hf Hf Hf Hf O Hf Hf Hf Hf O Hf Hf Hf O Hf O O O O Hf O Hf O O O O O O O O O O Hf O O Hf O Hf O O Lu Lu Lu O O O O O O O O Lu Lu O O Nb O O O O Lu Nb", "tags": "0010011010001101100100001001101110110010011110000110110111001001011101011112112111121122221212222122122211212111212211221112211122121222112221121111111111111111111111", "positions_angstrom": [[9.808, 4.388, 5.998], [6.827, 3.411, 7.792], [7.16, 6.126, 14.315], [0.954, 9.727, 6.446], [6.502, 7.398, 5.45], [4.874, 6.742, 9.901], [3.017, 4.5, 9.199], [2.878, 5.903, 8.354], [8.532, 7.745, 9.758], [0.759, 0.532, 5.46], [5.803, 4.938, 6.002], [9.678, 7.114, 7.453], [5.254, 6.071, 12.435], [8.77, 4.438, 13.146], [9.866, 4.404, 7.613], [2.918, 8.286, 9.311], [2.818, 0.872, 13.498], [4.779, 7.23, 7.287], [6.358, 0.833, 6.434], [9.569, 1.687, 10.661], [8.28, 4.0, 5.604], [10.03, 7.358, 5.89], [0.396, 3.266, 5.505], [7.738, 0.859, 7.332], [6.583, 4.45, 10.187], [0.888, 8.255, 5.764], [6.811, 3.658, 6.195], [9.454, 8.0, 11.101], [2.614, 9.644, 11.702], [4.859, 0.7, 7.15], [10.498, 4.284, 9.091], [2.916, 7.112, 11.662], [0.284, 1.96, 13.854], [3.263, 0.778, 7.584], [5.88, 3.477, 9.13], [3.424, 4.758, 10.774], [3.914, 7.117, 8.63], [10.159, 9.804, 7.468], [5.572, 5.798, 14.017], [6.037, 6.415, 6.645], [4.265, 3.652, 8.611], [9.454, 2.602, 19.418], [5.841, 1.99, 9.806], [1.559, 3.804, 9.083], [4.166, 6.132, 11.246], [0.844, 1.93, 6.31], [7.196, 6.24, 7.803], [6.655, 10.052, 5.452], [10.175, 5.834, 5.324], [9.015, 6.84, 12.108], [10.11, 5.552, 9.952], [2.39, 1.992, 6.873], [0.57, 8.259, 10.791], [4.964, 0.648, 10.033], [7.415, 8.677, 5.847], [8.828, 9.308, 11.889], [4.758, 0.697, 11.742], [3.526, 0.746, 9.222], [9.21, 0.554, 7.979], [8.287, 7.394, 8.222], [3.776, 10.324, 12.702], [6.299, 2.237, 5.589], [8.869, 8.301, 5.202], [2.201, 8.294, 10.801], [10.222, 1.77, 7.51], [3.434, 3.639, 16.364], [9.639, 3.158, 9.993], [8.704, 5.507, 14.413], [7.6, 8.695, 7.489], [9.022, 0.588, 9.586], [2.43, 9.941, 7.114], [4.91, 3.489, 15.69], [7.791, 0.062, 18.126], [5.957, 4.343, 16.626], [6.256, 5.352, 20.125], [6.141, 8.955, 23.786], [7.816, 1.435, 19.642], [6.059, 7.798, 19.934], [2.643, 8.958, 23.788], [9.55, 0.178, 20.068], [2.686, 7.906, 19.809], [9.56, 9.317, 18.372], [6.105, 9.39, 16.336], [4.388, 6.552, 21.784], [5.847, 2.692, 19.693], [9.673, 8.97, 16.287], [4.386, 2.554, 23.36], [9.639, 6.516, 23.745], [0.89, 9.277, 21.975], [2.64, 3.703, 23.798], [4.423, 5.035, 18.467], [6.137, 1.262, 23.731], [5.507, 2.01, 15.555], [2.64, 10.392, 22.255], [0.882, 1.307, 21.775], [6.142, 10.393, 22.258], [4.386, 1.302, 21.774], [2.541, 8.788, 16.248], [9.641, 10.396, 22.261], [9.641, 8.96, 23.793], [7.859, 8.035, 18.185], [4.391, 9.275, 21.969], [7.89, 1.306, 21.779], [4.391, 7.808, 23.365], [0.8, 1.632, 19.492], [6.134, 9.17, 18.47], [0.887, 2.554, 23.365], [2.487, 4.224, 18.041], [6.134, 3.703, 23.788], [0.86, 6.674, 19.653], [8.03, 6.656, 19.687], [9.271, 3.403, 17.382], [7.892, 7.809, 23.366], [4.704, 6.775, 14.962], [6.138, 5.143, 22.264], [2.638, 5.144, 22.27], [4.345, 6.695, 19.654], [9.741, 5.461, 20.145], [0.89, 7.811, 23.37], [9.638, 1.264, 23.736], [4.449, 7.983, 17.899], [2.609, 0.134, 20.134], [0.485, 1.136, 11.217], [9.64, 5.146, 22.271], [7.893, 6.555, 21.783], [2.585, 9.353, 18.389], [0.816, 8.186, 18.179], [9.646, 7.944, 19.914], [7.89, 4.029, 21.978], [7.894, 9.277, 21.973], [2.484, 5.348, 20.059], [2.64, 6.516, 23.741], [8.952, 4.417, 15.61], [2.636, 1.261, 23.726], [0.889, 4.03, 21.983], [6.143, 6.513, 23.736], [4.442, 8.565, 15.644], [7.405, 2.595, 17.907], [4.385, 4.026, 21.973], [7.888, 2.557, 23.365], [9.637, 3.706, 23.797], [4.288, 1.342, 19.709], [2.744, 2.601, 19.34], [0.886, 6.557, 21.787], [7.099, 0.818, 16.134], [8.991, 8.837, 14.221], [8.415, 5.036, 11.106], [4.532, 9.392, 13.752], [0.752, 3.084, 17.848], [8.46, 1.804, 11.844], [9.016, 1.88, 16.114], [7.776, 0.262, 14.074], [5.107, 4.265, 14.253], [7.985, 5.067, 18.262], [9.726, 6.74, 14.719], [0.753, 7.506, 16.192], [7.18, 0.079, 11.805], [0.892, 0.171, 18.182], [0.41, 9.553, 13.759], [1.028, 0.59, 12.98], [6.118, 0.096, 20.107], [6.007, 9.944, 10.061], [4.336, 0.061, 18.169], [1.248, 5.8, 17.666], [8.805, 2.46, 14.076], [6.275, 4.194, 18.483]]}, "structure_after_r2SCAN": {"cell_angstrom": [10.5, 10.5, 29.0], "elements": "Si O O Si O O Si O O O O O O O O O O O Si Si O Si O O O O Si Si O O Si O O Si Si O Si O Si Si O O O O Si Si O O O O O O O Si Si O O O Si Si Si O O Si O O O Si O O O Si O O O O Hf O O O O Hf O O O O Hf O O O O O O Hf O Hf O O Hf O O O O Hf Hf Hf Hf Hf O Hf Hf Hf Hf O Hf Hf Hf O Hf O O O O Hf O Hf O O O O O O O O O O Hf O O Hf O Hf O O Lu Lu Lu O O O O O O O O Lu Lu O O Nb O O O O Lu Nb", "tags": "0010011010001101100100001001101110110010011110000110110111001001011101011112112111121122221212222122122211212111212211221112211122121222112221121111111111111111111111", "positions_angstrom": [[9.808, 4.388, 5.998], [6.827, 3.411, 7.792], [6.713, 5.703, 14.377], [0.954, 9.727, 6.446], [6.502, 7.398, 5.45], [4.82, 6.719, 9.926], [2.983, 4.476, 9.155], [2.878, 5.903, 8.354], [8.455, 7.59, 9.784], [0.759, 0.532, 5.46], [5.803, 4.938, 6.002], [9.678, 7.114, 7.453], [5.064, 5.941, 12.414], [8.453, 4.3, 13.02], [9.866, 4.404, 7.613], [2.917, 8.301, 9.252], [2.683, 0.774, 13.476], [4.779, 7.23, 7.287], [6.358, 0.833, 6.434], [9.531, 1.668, 10.642], [8.28, 4.0, 5.604], [10.03, 7.358, 5.89], [0.396, 3.266, 5.505], [7.738, 0.859, 7.332], [6.554, 4.421, 10.177], [0.888, 8.255, 5.764], [6.811, 3.658, 6.195], [9.448, 8.017, 11.027], [2.471, 9.649, 11.593], [4.859, 0.7, 7.15], [10.493, 4.25, 9.088], [2.78, 7.097, 11.584], [0.083, 1.803, 13.88], [3.263, 0.778, 7.584], [5.864, 3.442, 9.125], [3.304, 4.722, 10.74], [3.914, 7.117, 8.63], [10.159, 9.804, 7.468], [5.152, 5.442, 13.962], [6.037, 6.415, 6.645], [4.265, 3.652, 8.611], [8.931, 2.135, 19.204], [5.793, 1.953, 9.82], [1.544, 3.756, 9.009], [4.023, 6.095, 11.214], [0.844, 1.93, 6.31], [7.196, 6.24, 7.803], [6.655, 10.052, 5.452], [10.175, 5.834, 5.324], [9.044, 6.936, 12.147], [10.157, 5.513, 9.98], [2.39, 1.992, 6.873], [0.513, 8.25, 10.605], [4.866, 0.628, 10.017], [7.415, 8.677, 5.847], [8.794, 9.348, 11.686], [4.657, 0.608, 11.721], [3.446, 0.783, 9.214], [9.21, 0.554, 7.979], [8.287, 7.394, 8.222], [3.629, 10.239, 12.645], [6.299, 2.237, 5.589], [8.869, 8.301, 5.202], [2.137, 8.298, 10.698], [10.222, 1.77, 7.51], [2.949, 3.12, 16.098], [9.609, 3.128, 9.961], [8.27, 5.196, 14.386], [7.6, 8.695, 7.489], [8.984, 0.568, 9.568], [2.43, 9.941, 7.114], [4.412, 3.038, 15.382], [7.298, -0.374, 17.85], [5.451, 3.88, 16.34], [5.706, 4.892, 19.834], [5.593, 8.469, 23.49], [7.29, 0.971, 19.372], [5.561, 7.341, 19.661], [2.095, 8.472, 23.492], [9.02, -0.293, 19.791], [2.178, 7.44, 19.54], [9.054, 8.876, 18.096], [5.651, 9.005, 16.099], [3.84, 6.066, 21.487], [5.288, 2.242, 19.405], [9.282, 8.64, 16.039], [3.838, 2.068, 23.063], [9.091, 6.03, 23.448], [0.342, 8.791, 21.678], [2.091, 3.217, 23.501], [3.898, 4.594, 18.167], [5.589, 0.776, 23.434], [5.064, 1.589, 15.185], [2.092, 9.906, 21.958], [0.334, 0.82, 21.478], [5.594, 9.907, 21.961], [3.837, 0.816, 21.478], [2.062, 8.414, 16.02], [9.093, 9.91, 21.964], [9.093, 8.474, 23.496], [7.353, 7.586, 17.888], [3.842, 8.789, 21.672], [7.342, 0.82, 21.482], [3.843, 7.322, 23.068], [0.297, 1.17, 19.238], [5.646, 8.724, 18.2], [0.339, 2.068, 23.068], [1.984, 3.753, 17.766], [5.586, 3.217, 23.491], [0.338, 6.2, 19.374], [7.502, 6.21, 19.395], [8.776, 2.997, 17.251], [7.344, 7.323, 23.069], [4.208, 6.392, 14.856], [5.59, 4.657, 21.967], [2.09, 4.658, 21.974], [3.838, 6.249, 19.362], [9.214, 4.979, 19.83], [0.342, 7.324, 23.073], [9.09, 0.778, 23.439], [3.96, 7.554, 17.639], [2.077, -0.321, 19.852], [0.435, 1.122, 11.212], [9.092, 4.66, 21.975], [7.345, 6.068, 21.486], [2.068, 8.916, 18.141], [0.316, 7.738, 17.946], [9.12, 7.472, 19.63], [7.342, 3.542, 21.681], [7.346, 8.791, 21.676], [1.954, 4.866, 19.766], [2.092, 6.029, 23.444], [8.594, 4.033, 15.471], [2.088, 0.775, 23.429], [0.341, 3.544, 21.686], [5.595, 6.027, 23.439], [3.972, 8.211, 15.449], [6.887, 2.152, 17.657], [3.837, 3.54, 21.676], [7.34, 2.071, 23.068], [9.089, 3.219, 23.5], [3.764, 0.884, 19.422], [2.236, 2.142, 19.072], [0.338, 6.071, 21.49], [6.659, 0.417, 15.838], [8.799, 8.594, 13.946], [8.357, 5.125, 11.046], [4.22, 9.131, 13.622], [0.246, 2.637, 17.642], [8.385, 1.745, 11.782], [8.568, 1.506, 15.939], [7.484, -0.022, 13.83], [4.584, 3.925, 13.998], [7.437, 4.626, 17.988], [9.258, 6.432, 14.651], [0.35, 7.076, 15.98], [7.096, 0.039, 11.635], [0.381, -0.269, 17.922], [0.242, 9.39, 13.603], [0.889, 0.485, 12.973], [5.588, -0.363, 19.814], [5.858, 9.888, 9.948], [3.806, -0.376, 17.869], [0.764, 5.345, 17.378], [8.582, 2.253, 13.966], [5.733, 3.738, 18.202]]}, "run_times": ["melt and quench of 2 cells with the learned potential PET-MAD, 64 runs (166 atoms): 3,004 to 6,030 s each on 4 vCPUs (AMD EPYC).", "r²SCAN relaxation, 127 runs (166 atoms): 113 to 1,209 s each on 16 vCPUs (AMD EPYC, Intel Xeon).", "HSE06 single point, 4 runs (166 atoms): 428 to 587 s each on 16 vCPUs (AMD EPYC)."]}